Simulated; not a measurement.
{"material": "amorphous SiO₂/largely crystalline HfO₂ with an oxide layer of 50% Al and 50% Hg", "family": "dipole layers between amorphous silica and largely crystalline hafnia", "design": {"dopant": "Hg", "codopant": "Al", "share": 50}, "added_cations_1e14_per_cm2": {"Al": 3.63, "Hg": 3.63}, "method": "Learned potentials made this structure. NEP89 quenched the two films, and PET-MAD relaxed them, and then, with every mass set to 25 u, melted the middle of the stack at 5000 K, held it at 3200 K for 4.5 ps, cooled it to 1400 K in 9 ps and then to 100 K, and relaxed it. r²SCAN at 500 eV (PAW, Γ point, dipole correction) then relaxed it for up to 12 steps, towards 0.12 eV/Å. Atoms tagged 0 stayed where the potentials put them, and those tagged 2 moved as one body. The undoped stacks' and crystalline oxides' values were calculated beforehand in the DFT code, with the same PAW files. A threshold shift is the vacuum step of a blank, which is the same stack with a layer of HfO₂, less this stack's.", "check_against_measurements": "This method missed its check: for six elements, differences between mean shifts were 0.32 V off, where 0.25 was allowed and predicting no change gives 0.44. That supports a large change's direction, and not its size. The other quantities are unchecked. Measured with Al alone, in other stacks: +40 mV for each 10¹⁴/cm² (Suarez-Segovia et al., IEEE Electron Device Letters), and +0.12 V for 0.56 nm of its oxide (Zheng et al., IEEE Transactions on Electron Devices, 2022). No measured shift was compared for Hg.", "limits": "There is no silicon channel, gate metal or fixed charge, and the layer was put at the interface by hand. The potentials have no explicit long-range electrostatics. PET-MAD's energies favour large dipoles more than r²SCAN's do, so it probably exaggerates differences between layers. The slab's free faces can set its gap. The melt's height is fixed by an assumed volume for each oxide, which the added thickness mostly repeats.", "note": "This is one small glass. Its step scatters from glass to glass by 0.6 to 1.2 V, depending on the layer, so only the mean of many is a prediction. A state's shares are as the DFT code divides it among the atoms, and another division would give other shares.", "zero_of_the_shifts": "The blank only adds HfO₂ to HfO₂, which should shift nothing, yet its vacuum step lies 0.26 ± 0.05 V from that of the stack with no layer, for an unknown cause. So the zero of these shifts is unsure by about that much, and those from the blank were mostly more negative than the measured ones.", "threshold_shift_of_all_cells_V": {"mean": -0.323, "standard_error": 0.075, "cells": 103, "mean_from_the_stack_with_no_layer": -0.052}, "r2SCAN": {"vacuum_step_hafnia_less_silica_eV": 0.094, "slab_gap_eV": 1.38, "highest_filled_state_shares": {"Si": 0.0, "O": 0.94, "Hf": 0.05, "Hg": 0.0, "Al": 0.01}, "lowest_empty_state_shares": {"Si": 0.03, "O": 0.49, "Hf": 0.01, "Hg": 0.47, "Al": 0.0}, "threshold_shift_V": -1.467, "largest_force_left_eV_per_angstrom": 0.106, "dopants": {"Al": {"effective_coordination_number": 4.18, "oxygen_bond_angstrom": 1.793, "share_of_its_oxygens_on_Si": 0.33, "share_of_its_oxygens_on_Hf": 0.6}, "Hg": {"effective_coordination_number": 2.33, "oxygen_bond_angstrom": 2.07, "share_of_its_oxygens_on_Si": 0.78, "share_of_its_oxygens_on_Hf": 0.33}}, "Si_O_Si_bridges": 42, "oxygens_on_one_Si": 12, "O_O_bonds": 0}, "structure_from_the_learned_potentials": {"cell_angstrom": [10.5, 10.5, 29.0], "elements": "Si Si Si O Si O Si O O O O Si Si Si Si O O Si O Si Si O O Si O Si O O Si O O Si O Si O Si Si O Si Si Si O O O O O O O O Si O O O O Si O O O O O O O O O O O O O O O O O O Hf Hf O O O O O O O O O Hf O O O O O O O O Hf O O O Hf O Hf O O Hf O Hf Hf Hf O O O Hf O O Hf Hf O O Hf O O Hf Hf O O O Hf Hf O O Hf Hf O Hf O O O O Hf Hf O O Hf O O Hg O O Hg O O O Al O O Hg O Al Hg O Al O Al", "tags": "101111000111011101011101101001101000010001110000010101001001000001010111211112112111222122212111221211221122222222112222112121111211212112121221111111111111111111", "positions_angstrom": [[3.076, 7.045, 11.264], [4.583, 10.281, 6.257], [5.792, 6.106, 11.143], [0.923, 0.394, 11.37], [6.264, 8.785, 14.704], [8.445, 3.902, 10.196], [7.96, 3.932, 8.643], [3.571, 0.845, 5.499], [2.392, 4.998, 7.761], [3.23, 7.342, 15.426], [5.967, 6.948, 9.78], [8.785, 6.491, 12.055], [2.43, 1.911, 6.016], [1.836, 9.844, 10.486], [4.755, 3.157, 10.599], [2.895, 0.384, 9.807], [4.439, 0.126, 7.86], [1.935, 4.263, 11.685], [9.932, 1.533, 7.516], [9.648, 3.737, 11.262], [9.854, 0.795, 11.32], [4.543, 6.79, 11.937], [4.771, 2.489, 9.038], [1.659, 7.293, 15.702], [5.555, 4.56, 10.732], [3.667, 1.329, 8.662], [3.243, 6.591, 9.723], [2.744, 3.464, 5.588], [8.448, 7.494, 6.814], [0.93, 6.452, 14.561], [1.75, 3.704, 13.2], [3.612, 7.319, 6.544], [9.184, 7.123, 13.477], [7.721, 10.218, 6.076], [0.664, 5.128, 5.896], [2.115, 6.365, 8.593], [6.062, 6.389, 8.283], [9.529, 2.264, 11.963], [2.249, 4.91, 6.136], [8.604, 1.15, 8.369], [9.87, 1.815, 5.912], [3.209, 3.558, 10.946], [0.674, 9.038, 9.629], [9.326, 7.36, 10.783], [9.361, 3.34, 5.574], [0.924, 1.578, 5.447], [7.606, 2.42, 8.184], [9.434, 7.773, 8.092], [8.337, 8.736, 5.774], [10.244, 7.697, 9.467], [4.711, 6.505, 7.423], [5.419, 2.061, 11.585], [7.852, 10.403, 7.688], [9.198, 10.111, 12.244], [9.651, 4.77, 6.318], [9.295, 4.494, 7.891], [0.687, 6.398, 9.307], [6.132, 10.405, 5.73], [3.072, 6.178, 5.488], [9.47, 4.992, 12.29], [4.128, 8.732, 5.958], [7.008, 7.414, 7.508], [8.808, 6.131, 5.984], [6.715, 4.896, 8.272], [2.352, 7.602, 7.554], [2.073, 5.904, 11.851], [8.712, 0.802, 5.332], [2.562, 8.614, 11.333], [2.51, 1.845, 7.643], [9.082, 0.794, 9.885], [6.421, 7.292, 14.171], [0.667, 3.862, 10.736], [8.548, 1.736, 23.594], [3.18, 7.042, 19.597], [8.036, 10.458, 19.497], [9.13, 9.997, 17.784], [4.246, 8.749, 20.087], [8.517, 3.487, 21.64], [1.87, 1.75, 19.785], [4.374, 1.757, 20.1], [0.863, 8.722, 23.668], [9.701, 8.778, 19.971], [9.519, 6.98, 18.021], [1.926, 5.36, 19.524], [4.672, 5.225, 22.124], [8.551, 8.729, 23.604], [8.515, 10.476, 21.648], [1.444, 6.869, 17.29], [5.792, 3.478, 21.828], [3.302, 1.729, 23.606], [8.52, 6.987, 21.638], [4.621, 3.248, 18.107], [0.547, 6.981, 21.839], [3.036, 3.427, 19.501], [1.842, 8.518, 19.356], [7.177, 3.762, 17.573], [3.303, 8.72, 23.594], [7.261, 6.978, 23.22], [4.179, 0.384, 18.066], [9.928, 5.233, 22.125], [9.677, 5.242, 19.994], [5.533, 4.425, 13.974], [7.256, 3.482, 23.22], [3.268, 6.958, 21.646], [8.302, 7.117, 19.602], [2.983, 10.427, 19.468], [9.928, 8.728, 22.137], [3.262, 10.482, 21.649], [3.263, 3.469, 21.64], [3.301, 5.216, 23.6], [9.928, 1.73, 22.132], [0.861, 1.731, 23.662], [0.858, 5.23, 23.658], [7.259, 10.48, 23.228], [8.637, 3.527, 16.247], [7.106, 5.403, 19.484], [0.54, 3.48, 21.842], [2.012, 10.476, 23.238], [6.112, 8.726, 23.652], [0.541, 10.478, 21.854], [8.159, 3.524, 19.569], [5.58, 5.02, 18.191], [6.107, 5.229, 23.65], [4.372, 6.777, 18.033], [8.548, 5.237, 23.591], [0.374, 5.229, 18.197], [8.073, 0.436, 16.293], [5.514, 8.811, 16.109], [6.973, 1.883, 19.722], [2.011, 6.972, 23.231], [0.286, 8.711, 18.098], [0.76, 8.734, 15.807], [4.671, 1.73, 22.13], [7.137, 8.698, 19.485], [6.109, 1.735, 23.653], [9.573, 1.636, 19.851], [4.433, 5.137, 19.979], [4.679, 8.724, 22.127], [0.437, 1.82, 18.304], [5.787, 10.479, 21.844], [7.533, 2.084, 15.097], [2.012, 3.476, 23.229], [5.793, 6.974, 21.829], [9.582, 3.554, 18.158], [6.396, 2.288, 13.387], [7.776, 9.482, 14.944], [7.204, 6.223, 11.909], [10.163, 9.175, 14.064], [10.175, 4.864, 16.131], [1.268, 0.026, 18.014], [5.754, 5.878, 16.301], [5.408, 1.562, 18.602], [1.601, 3.46, 17.922], [5.524, 9.718, 13.542], [7.136, 10.05, 12.393], [6.809, 0.656, 17.727], [6.508, 5.663, 14.722], [3.562, 4.192, 13.961], [8.143, 4.994, 14.791], [9.804, 5.787, 14.626], [9.663, 1.72, 16.457], [4.664, 7.342, 16.41]]}, "structure_after_r2SCAN": {"cell_angstrom": [10.5, 10.5, 29.0], "elements": "Si Si Si O Si O Si O O O O Si Si Si Si O O Si O Si Si O O Si O Si O O Si O O Si O Si O Si Si O Si Si Si O O O O O O O O Si O O O O Si O O O O O O O O O O O O O O O O O O Hf Hf O O O O O O O O O Hf O O O O O O O O Hf O O O Hf O Hf O O Hf O Hf Hf Hf O O O Hf O O Hf Hf O O Hf O O Hf Hf O O O Hf Hf O O Hf Hf O Hf O O O O Hf Hf O O Hf O O Hg O O Hg O O O Al O O Hg O Al Hg O Al O Al", "tags": "101111000111011101011101101001101000010001110000010101001001000001010111211112112111222122212111221211221122222222112222112121111211212112121221111111111111111111", "positions_angstrom": [[3.018, 7.101, 11.26], [4.583, 10.281, 6.257], [5.726, 6.185, 11.144], [0.829, 0.41, 11.378], [5.969, 9.23, 14.783], [8.381, 3.931, 10.201], [7.96, 3.932, 8.643], [3.571, 0.845, 5.499], [2.392, 4.998, 7.761], [2.714, 8.041, 15.71], [5.938, 6.984, 9.759], [8.688, 6.586, 12.097], [2.43, 1.911, 6.016], [1.767, 9.891, 10.487], [4.671, 3.235, 10.584], [2.844, 0.422, 9.803], [4.439, 0.126, 7.86], [1.854, 4.328, 11.652], [9.932, 1.533, 7.516], [9.56, 3.832, 11.304], [9.775, 0.865, 11.344], [4.487, 6.896, 11.924], [4.771, 2.489, 9.038], [1.172, 7.805, 16.011], [5.465, 4.641, 10.731], [3.667, 1.329, 8.662], [3.221, 6.596, 9.735], [2.744, 3.464, 5.588], [8.448, 7.494, 6.814], [0.539, 6.854, 14.894], [1.643, 3.74, 13.145], [3.612, 7.319, 6.544], [8.999, 7.332, 13.477], [7.721, 10.218, 6.076], [0.664, 5.128, 5.896], [2.115, 6.365, 8.593], [6.062, 6.389, 8.283], [9.488, 2.34, 11.972], [2.249, 4.91, 6.136], [8.604, 1.15, 8.369], [9.87, 1.815, 5.912], [3.108, 3.638, 10.856], [0.626, 9.072, 9.616], [9.286, 7.378, 10.784], [9.361, 3.34, 5.574], [0.924, 1.578, 5.447], [7.606, 2.42, 8.184], [9.434, 7.773, 8.092], [8.337, 8.736, 5.774], [10.22, 7.711, 9.484], [4.711, 6.505, 7.423], [5.304, 2.202, 11.648], [7.852, 10.403, 7.688], [9.014, 10.245, 12.272], [9.651, 4.77, 6.318], [9.295, 4.494, 7.891], [0.686, 6.427, 9.302], [6.132, 10.405, 5.73], [3.072, 6.178, 5.488], [9.315, 5.071, 12.316], [4.128, 8.732, 5.958], [7.008, 7.414, 7.508], [8.808, 6.131, 5.984], [6.715, 4.896, 8.272], [2.352, 7.602, 7.554], [2.016, 5.969, 11.862], [8.712, 0.802, 5.332], [2.506, 8.662, 11.311], [2.51, 1.845, 7.643], [9.045, 0.83, 9.891], [6.18, 7.746, 14.235], [0.56, 3.98, 10.725], [7.858, 2.295, 23.809], [2.578, 7.591, 19.786], [7.387, 11.011, 19.722], [8.513, 10.52, 18.012], [3.606, 9.3, 20.282], [7.828, 4.046, 21.855], [1.229, 2.298, 20.036], [3.721, 2.298, 20.29], [0.174, 9.281, 23.882], [9.048, 9.327, 20.186], [8.923, 7.525, 18.238], [1.295, 5.901, 19.792], [3.983, 5.783, 22.339], [7.862, 9.288, 23.818], [7.826, 11.034, 21.863], [0.927, 7.397, 17.588], [5.103, 4.037, 22.042], [2.613, 2.288, 23.821], [7.831, 7.545, 21.853], [4.009, 3.805, 18.308], [-0.142, 7.54, 22.053], [2.413, 3.982, 19.726], [1.2, 9.056, 19.629], [6.577, 4.32, 17.738], [2.614, 9.278, 23.809], [6.572, 7.536, 23.435], [3.553, 0.919, 18.256], [9.238, 5.792, 22.34], [9.01, 5.803, 20.213], [5.257, 4.819, 14.136], [6.567, 4.041, 23.435], [2.579, 7.517, 21.861], [7.662, 7.668, 19.814], [2.361, 10.976, 19.684], [9.238, 9.286, 22.352], [2.573, 11.04, 21.864], [2.574, 4.028, 21.855], [2.612, 5.774, 23.815], [9.239, 2.289, 22.347], [0.172, 2.289, 23.877], [0.169, 5.789, 23.873], [6.57, 11.038, 23.443], [8.088, 4.033, 16.493], [6.469, 5.956, 19.654], [-0.149, 4.039, 22.056], [1.323, 11.035, 23.452], [5.423, 9.284, 23.867], [-0.148, 11.036, 22.069], [7.505, 4.068, 19.79], [4.969, 5.573, 18.353], [5.417, 5.788, 23.864], [3.839, 7.361, 18.214], [7.859, 5.796, 23.806], [-0.237, 5.773, 18.484], [7.509, 0.918, 16.51], [5.171, 9.294, 16.159], [6.31, 2.431, 19.914], [1.322, 7.531, 23.446], [-0.33, 9.252, 18.368], [0.172, 9.176, 16.033], [3.982, 2.288, 22.345], [6.5, 9.249, 19.671], [5.42, 2.294, 23.868], [8.906, 2.173, 20.088], [3.799, 5.698, 20.149], [3.99, 9.282, 22.342], [-0.182, 2.359, 18.585], [5.098, 11.038, 22.058], [7.053, 2.576, 15.266], [1.322, 4.035, 23.444], [5.104, 7.533, 22.044], [8.967, 4.079, 18.418], [6.122, 2.606, 13.481], [7.445, 9.972, 15.076], [7.1, 6.349, 11.943], [9.794, 9.546, 14.204], [9.657, 5.359, 16.429], [0.651, 0.564, 18.251], [5.218, 6.44, 16.419], [4.775, 2.113, 18.788], [0.98, 3.999, 18.184], [5.294, 10.149, 13.567], [6.946, 10.278, 12.439], [6.197, 1.225, 17.881], [6.085, 6.153, 14.9], [3.35, 4.389, 13.99], [7.726, 5.495, 14.989], [9.389, 6.254, 14.922], [9.066, 2.227, 16.726], [4.189, 7.935, 16.602]]}, "run_times": ["melt and quench of 2 cells with the learned potential PET-MAD, 64 runs (162 atoms): 2,296 to 6,358 s each on 4 vCPUs (AMD EPYC, Intel Xeon).", "r²SCAN relaxation, 126 runs (162 atoms): 115 to 1,462 s each on 16 vCPUs (AMD EPYC, Intel Xeon).", "HSE06 single point, 4 runs (162 atoms): 617 to 666 s each on 16 vCPUs (AMD EPYC)."]}